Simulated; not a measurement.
{"formula": "Mg4Pt2AlGe", "space_group": "P-6m2", "property": "optical response and colour of a metal", "method": {"name": "r²SCAN", "program": "dft", "known_error": "In our tests on 21 metals, its reflectance near 633 nm missed the measured one by 4 percentage points in the median, but by 19 to 28 in copper, TiN and AuAl₂, and in an earlier test by 38 in VN."}, "notes": ["The spectrum is that of independent particles, without local fields or spin–orbit coupling. The free electrons' damping isn't calculated, but taken as 0.1 eV. The transitions between bands are smeared by 0.1 eV, and their lifetimes, which would smooth peaks and dips, are left out.", "A reflectance is a flat surface's at normal incidence, and the colour is that of its mirror reflection in daylight. They and ε are means over polarisations. The film is free-standing and has that mean ε, and the sunlight is AM1.5G. The sphere is far smaller than the wavelength, and a value for a range is a mean over photon energy. The dip is the lowest clear local minimum from 390 to 750 nm, and its place is only rough.", "The lowest plasmon is taken as the first energy at which ε₁ rises through zero with an ε₂ under 2, or under 5 if that zero is sharp. The strongest peak of energy loss can lie far higher. Over 8 eV ε₁ often grazes zero, so the plasmon can be many eV wide, and another zero could have counted. Its energy hasn't been tested against measurement."], "values": {"unscreened_plasma_energy_of_free_electrons_eV": 4.72, "least_unscreened_plasma_energy_over_polarisations_eV": 1.21, "polarisation_of_plasmon_and_onset": "across c", "lowest_plasmon_eV": 15.05, "interband_onset_eV": null, "reflectance_percent": {"450 nm": 49, "550 nm": 55, "633 nm": 54, "650 nm": 54}, "permittivity_at_633_nm": {"ε1": 4.6, "ε2": 20}, "dip_in_reflectance": {"wavelength_nm": 720, "reflectance_percent": 51}, "interband_ε2": {"0.5 eV": 13, "0.75 eV": 23, "1 eV": 17, "1.25 eV": 15, "1.5 eV": 14, "2 eV": 21, "3 eV": 12, "5 eV": 7.5}, "colour_CIELAB": {"L*": 78, "a*": 1, "b*": 6, "C*": 6}, "sunlight_absorbed_by_an_opaque_piece_percent": 46, "daylight_through_a_10_nm_film_percent": 27, "width_of_hyperbolic_range_eV": 0.31, "absorption_of_a_small_sphere_in_water_um2_per_um3": {"400 to 700 nm": 16, "700 to 1350 nm": 4.9}, "mean_interband_ε2_from_800_to_2500_nm": 17}, "structure": {"cell": {"a": 4.365, "c": 8.551}, "sites": [["Mg", "2g", 0, 0, 0.3293], ["Mg", "2h", "1/3", "2/3", 0.1644], ["Pt", "1a", 0, 0, 0], ["Pt", "1d", "1/3", "2/3", 0.5], ["Al", "1e", "2/3", "1/3", 0], ["Ge", "1f", "2/3", "1/3", 0.5]], "relaxed_in": "r²SCAN", "starting_structure": "a calculated one from the Open Quantum Materials Database"}, "ground_state": {"method": "r²SCAN", "program": "dft", "energy_above_hull_meV_per_atom": 14, "magnetic_order": "none"}, "notes_on_the_results": {"notes": ["The free electrons' plasma energy is 4.72 eV (5.7 across c and 1.2 along c). The plasmon is given for light polarised across c, where the crystal conducts best. That polarisation's ε₁ first rises through zero at 3.38 eV, but with an ε₂ of 8.6 that is too damped to count as a plasmon. The lowest zero that is sharp, or has little loss, is the plasmon at 15.05 eV.", "Up to 8 eV, the mean ε₂ of the transitions between bands has local peaks of 23 at 0.8 eV and 21 at 2.0 eV. For light polarised across c, the ε₂ of the transitions between bands is already over 1 at 0.3 eV, the lowest energy that is looked at, so no onset is given. A clear window, in which it stays under 1 just above the plasmon, is looked for only where the plasmon lies under 5 eV.", "At 633 nm, by axis, ε is −2.8 + 21i across c and 19 + 20i along c. Depending on the polarisation, it reflects 57% across c and 50% along c, a contrast of 7 points.", "The absorption of a small sphere of it in water has no strong, clear peak between 0.5 and 5 eV, but rises to 71 μm² per μm³ by 5 eV. The sphere's plasmon needs ε₁ near −3.5 and a small ε₂.", "From 0.35 eV to 0.66 eV the crystal is hyperbolic: ε₁ is negative for one polarisation and positive for another, and in both larger in size than ε₂. The loss matters least at 0.44 eV, where ε is −123 + 53i across c and 9.9 + 4.1i along c. Its lower end is set by the positive ε₁, and just beyond it ε is 6.2 + 6.7i along c. Its upper end is set by the negative ε₁, and just beyond it ε is −39 + 40i across c."]}, "run_times": {"this_property": ["r²SCAN single point with independent-particle optics (8 atoms, 500 k-points, 100 bands, k·p interpolation between the k-points): 55 s on 4 vCPUs (AMD EPYC)."]}}